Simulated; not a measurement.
{"formula": "Cu2ZnSnSe4", "space_group": "I-42m", "property": "surface energy and work function", "of": {"face": "(1 0 1)", "terminations": ["half a plane of Zn, with Se at 0.54 Å beneath it as cut", "half a plane of Zn, with Se at 0.54 Å beneath it as cut"]}, "method": {"name": "r²SCAN on a slab", "program": "dft", "known_error": "In our r²SCAN tests, work functions were 0.2 eV too low on average and up to 0.7 (37 faces of 16 crystals), and five elements' mean surface energies within 21% of measurement; compounds' are untested."}, "notes": ["The surface stress is rough: in our test on one face of a metal, it went from 0.8 to 1.9 N/m with the mesh and the thickness.", "The cut leaves half of one plane on each side, and a face that ends in a whole plane can have very different values.", "The cut breaks 5.5 Cu–Se (2.41 Å) and 5.5 Zn–Se (2.47 Å) bonds per nm², for the two new faces together.", "The slab's two sides end in the same planes, but their atoms may lie differently, so its energy and stress are their means, and any pair of numbers has one for each.", "The slab is bare and stoichiometric. A learned potential (PET-OMat) chose its cut and starting positions, from which r²SCAN relaxed it, with its middle held. A reconstruction may have been missed, and no other thickness was tried.", "The values leave out spin–orbit coupling.", "The remaining notes are on the crystal's structure and ground state.", "r²SCAN puts Cu's and Ag's filled d levels too high, so such a compound's gap is typically 0.6 to 1.1 eV too narrow, and can close."], "caution": "Some of these results are doubtful; see the notes after them.", "values": {"mean_surface_energy_J_per_m2": 0.51, "work_function_eV": null, "mean_tensile_surface_stress_averaged_over_directions_N_per_m": -0.2, "outer_atoms_move_out_from_slab_middle_A": [{"Zn": -1.27}, {"Zn": -1.57}]}, "structure": {"cell": {"a": 5.69, "c": 11.417}, "sites": [["Cu", "4d", 0, 0.5, 0.25], ["Zn", "2a", 0, 0, 0], ["Sn", "2b", 0, 0, 0.5], ["Se", "8i", 0.2411, 0.2411, 0.1342]], "relaxed_in": "r²SCAN", "starting_structure": "a calculated one from the Materials Project", "slab": {"atoms": 48, "thickness_A": 15.3, "surface_cell": {"a": 6.98, "b": 10.65, "gamma": 102.7}}}, "ground_state": {"method": "r²SCAN", "program": "dft", "energy_above_hull_meV_per_atom": 9, "magnetic_order": "none"}, "notes_on_the_results": {"notes": ["The crystal has next to no gap, but the slab has one of 0.47 eV, and its Fermi level is taken at the middle of that. So its levels are unreliable, and aren't given as values.", "Relaxing forms new Cu–Zn bonds of 2.65 Å.", "It moves Zn atoms by up to 1.6 Å, so the values are of a face that has rearranged, and may no longer end as it was cut.", "Another cut of this face gives 0.54 J/m²."]}, "run_times": {"this_property": ["The learned potential PET-OMat, first guess at the structure, which DFT may not use (8 atoms): 7 s on 4 vCPUs (Intel Xeon).", "The learned potential PET-OMat, screening and relaxations of candidate slabs, 3 runs (at most 112 atoms): from 34 s (1 face) to 4.6 min (13 faces) on 16 vCPUs (AMD EPYC), summing to 6.1 min.", "r²SCAN relaxation in a fixed cell, 4 runs (cell with vacuum): from 43 s (24 atoms, 49 k-points, 5 steps) to 5.5 min (48 atoms, 24 k-points, 7 steps) on 16 vCPUs, summing to 10 min.", "r²SCAN single point, 6 runs: from 57 s (24 atoms, 64 k-points, cell with vacuum) to 3.2 min (48 atoms, 48 k-points, cell with vacuum) on 16 vCPUs, summing to 11 min.", "r²SCAN single point, 2 runs (8 atoms): 1.7 min (1,200 k-points) and 1.9 min (1,088 k-points) on 4 vCPUs (AMD EPYC).", "r²SCAN single point with band energies, 3 runs (cell with vacuum): from 56 s (24 atoms, 100 k-points, bands at 28 k-points) to 4.3 min (48 atoms, 48 k-points, bands at 17 k-points) on 16 vCPUs (AMD EPYC), summing to 8.6 min.", "Together these used 9.7 vCPU-hours.", "These runs were for 4 cuts of its faces together."]}}